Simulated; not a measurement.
{"formula": "Ca2Zn2Sn", "space_group": "Immm", "property": "optical response and colour of a metal", "method": {"name": "r²SCAN", "program": "dft", "known_error": "In our tests on 21 metals, its reflectance near 633 nm missed the measured one by 4 percentage points in the median, but by 19 to 28 in copper, TiN and AuAl₂, and in an earlier test by 38 in VN."}, "notes": ["The spectrum is that of independent particles, without local fields or spin–orbit coupling. The free electrons' damping isn't calculated, but taken as 0.1 eV. The transitions between bands are smeared by 0.1 eV, and their lifetimes, which would smooth peaks and dips, are left out.", "A reflectance is a flat surface's at normal incidence, and the colour is that of its mirror reflection in daylight. They and ε are means over polarisations. The film is free-standing and has that mean ε, and the sunlight is AM1.5G. The sphere is far smaller than the wavelength, and a value for a range is a mean over photon energy.", "The lowest plasmon is taken as the first energy at which ε₁ rises through zero with an ε₂ under 2, or under 5 if that zero is sharp. The strongest peak of energy loss can lie far higher. Over 8 eV ε₁ often grazes zero, so the plasmon can be many eV wide, and another zero could have counted. Its energy hasn't been tested against measurement."], "caution": "The crystal's structure or ground state is in some doubt; see the notes after the results.", "structure": {"cell": {"a": 4.412, "b": 5.78, "c": 9.425}, "sites": [["Ca", "4i", 0, 0, 0.2911], ["Zn", "4g", 0, 0.291, 0], ["Sn", "2b", 0, 0.5, 0.5]], "relaxed_in": "r²SCAN", "starting_structure": "a calculated one from the Alexandria database"}, "values": {"unscreened_plasma_energy_of_free_electrons_eV": 4.29, "least_unscreened_plasma_energy_over_polarisations_eV": 3.36, "polarisation_of_plasmon_and_onset": "along b", "lowest_plasmon_eV": 11.6, "interband_onset_eV": null, "reflectance_percent": {"450 nm": 54, "550 nm": 62, "633 nm": 63, "650 nm": 63}, "permittivity_at_633_nm": {"ε1": -12, "ε2": 21}, "interband_ε2": {"0.5 eV": 12, "0.75 eV": 13, "1 eV": 24, "1.25 eV": 35, "1.5 eV": 35, "2 eV": 19, "3 eV": 9.3, "5 eV": 5.4}, "plasmonic_quality_−ε1/ε2_at_633_nm": 0.56, "colour_CIELAB": {"L*": 83, "a*": -2, "b*": 6, "C*": 6}, "sunlight_absorbed_by_an_opaque_piece_percent": 41, "daylight_through_a_10_nm_film_percent": 28, "width_of_hyperbolic_range_eV": 0.0, "absorption_of_a_small_sphere_in_water_um2_per_um3": {"400 to 700 nm": 18, "700 to 1350 nm": 4.1}, "mean_interband_ε2_from_800_to_2500_nm": 24}, "ground_state": {"method": "r²SCAN", "program": "dft", "energy_above_hull_meV_per_atom": 90, "magnetic_order": "none"}, "notes_on_the_results": {"notes": ["The free electrons' plasma energy is 4.29 eV (4.0 along a, 5.2 along b and 3.4 along c). The plasmon is given for light polarised along b, where the crystal conducts best. That polarisation's ε₁ first rises through zero at 0.84 eV, but with an ε₂ of 25 that is too damped to count as a plasmon. The lowest zero that is sharp, or has little loss, is the plasmon at 11.60 eV.", "Up to 8 eV, the mean ε₂ of the transitions between bands has a local peak of 33 at 1.3 eV. For light polarised along b, the ε₂ of the transitions between bands is already over 1 at 0.3 eV, the lowest energy that is looked at, so no onset is given. A clear window, in which it stays under 1 just above the plasmon, is looked for only where the plasmon lies under 5 eV.", "At 633 nm, by axis, ε is −17 + 28i along a, −21 + 23i along b and 2.6 + 13i along c. Depending on the polarisation, it reflects 71% along a, 76% along b and 43% along c, a contrast of 33 points.", "The absorption of a small sphere of it in water has no strong, clear peak between 0.5 and 5 eV, but rises to 95 μm² per μm³ by 5 eV. The sphere's plasmon needs ε₁ near −3.5 and a small ε₂.", "From 1.24 eV to 2.87 eV, ε₁ is negative for one polarisation and positive for another, and that is the widest of several such stretches. But to count as hyperbolic it has to be larger in size than ε₂ in both, and no such range is 0.05 eV wide. Within that stretch it comes nearest at 1.63 eV, where ε is −3.8 + 40i along a, −21 + 39i along b and 8.9 + 16i along c.", "The remaining notes are on the crystal's structure and ground state.", "Another structure of this formula, one from Alexandria in space group Cmmm, lies 25 meV per atom below the crystal."]}, "run_times": {"this_property": ["r²SCAN single point with independent-particle optics (5 atoms, 576 k-points, 288-point k-mesh for the optics, 75 bands, k·p interpolation between the k-points): 91 s on 4 vCPUs (Intel Xeon)."]}}